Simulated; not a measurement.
{"formula": "Ca2Rh3PdSb4", "space_group": "P-4m2", "property": "orbital make-up of the electronic states", "method": {"name": "r²SCAN, with Löwdin's projections of the states", "program": "our DFT code", "known_error": "In our tests on 61 crystals, our DFT code and VASP agreed within 0.05 eV on a centre and 1 point on a share nine times in ten, but another choice of orbitals often changes a share by 10 to 60% of itself, and typically moves a centre by 0.1 eV, or by 0.3 for an early metal's d and 0.7 for a metal's p."}, "notes": ["Our DFT code projects the states on free atoms' orbitals, made orthogonal by Löwdin's method, and our own script averages over energy, so counts and shares are approximate.", "A shell's centre is the mean energy of the middle 80% of its filled states, over all its element's atoms, and its marks are the means around their 10% and 90% points. Its count includes its share of the bonds, so a formally empty shell has one too.", "Energies are from the Fermi level, and states are counted down to −12 eV, or −17 for Sb 5s and Sb 5p. A shell may have gaps between its marks, so its centre is a mean and needn't be a level. Weight in a distant band can pull a mark far out, and the centre too.", "Densities of states are of both spins, and are converged to about 5%, except beside narrow peaks and in dips. Those at the Fermi level are averaged over about 0.1 eV, so beside a steep edge they take in its tail.", "The rest of the states lies in shells that aren't named, such as most elements' outer s, or in no orbital, as between the atoms. Most metals' empty p shells aren't projected on, so their neighbours' counts and shares take in part of that weight.", "The empty d shell of Ca is projected on for the shares, and not for the counts.", "The d shell of Ca is wide enough to take in part of the neighbours' states, so its weight at the Fermi level can be too high.", "These states are calculated without spin–orbit coupling, which would split Sb 5p."], "values": {"filled_shells": {"Rh 4d": {"electrons_per_atom": 8.6, "centre_eV": -2.64, "lower_mark_eV": -4.7, "upper_mark_eV": -1.0}, "Pd 4d": {"electrons_per_atom": 9.4, "centre_eV": -3.47, "lower_mark_eV": -4.9, "upper_mark_eV": -1.9}, "Sb 5s": {"electrons_per_atom": 1.6, "centre_eV": -10.14, "lower_mark_eV": -11.5, "upper_mark_eV": -5.2}, "Sb 5p": {"electrons_per_atom": 3.6, "centre_eV": -3.74, "lower_mark_eV": -5.8, "upper_mark_eV": -0.7}}, "states_at_the_fermi_level_per_eV_per_atom": 0.51, "mean_states_per_eV_per_atom_in_ranges_from_the_fermi_level": {"−1.5 to 0 eV": 0.6, "−0.3 to 0 eV": 0.54, "0 to 0.3 eV": 0.53, "0 to 1.5 eV": 0.39}, "shares_at_the_fermi_level_percent": {"Rh 4d": 37, "Sb 5p": 32, "Ca 3d": 13, "Pd 4d": 6, "Sb 5s": 4, "the rest": 8}, "states_at_the_fermi_level_per_eV_per_atom_of_its_element": {"Ca 3d": 0.33, "Rh 4d": 0.62, "Pd 4d": 0.33, "Sb 5s": 0.052, "Sb 5p": 0.41}}, "structure": {"cell": {"a": 4.557, "c": 10.412}, "sites": [["Ca", "2g", 0, 0.5, 0.246], ["Rh", "1a", 0, 0, 0], ["Rh", "2g", 0, 0.5, 0.6224], ["Pd", "1b", 0.5, 0.5, 0], ["Sb", "1c", 0.5, 0.5, 0.5], ["Sb", "1d", 0, 0, 0.5], ["Sb", "2g", 0, 0.5, 0.8696]], "relaxed_in": "r²SCAN", "starting_structure": "a calculated one from the Alexandria database"}, "ground_state": {"method": "r²SCAN", "program": "our DFT code", "energy_above_hull_meV_per_atom": 62, "magnetic_order": "none"}, "notes_on_the_results": {"notes": ["Within 1.5 eV of the Fermi level the density of states, per eV and atom and averaged over about 0.1 eV, is highest (0.71) at −0.45 eV. Within 1.5 eV of the Fermi level it is lowest (0.25) at +1.20 eV."]}, "run_times": {"this_property": ["Our DFT code, r²SCAN single point with density of states, 2 runs (10 atoms, 256 k-points, 1,575-point k-mesh for the density of states): 47 to 56 s each on 16 vCPUs (Intel Xeon).", "Of these, the runs added for the analysis of the shells (methods run: r²SCAN) used 15 vCPU-minutes.", "Of these, the runs added for the analysis of the Fermi level (methods run: r²SCAN) used 13 vCPU-minutes.", "A calculation may also rest on runs that weren't added for it."]}}